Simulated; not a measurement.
{"formula": "CsBF4", "space_group": "Pnma", "property": "point defect", "of": {"defect": "K on Cs's site"}, "method": {"name": "r²SCAN supercell at one k-point, searched from several starting structures in PBEsol, corrected for its size, and set against HSE06's band edges", "program": "VASP 6.6.1, with our DFT code for the band edges and the permittivity, and pydefect 0.10.1 for the correction"}, "notes": ["Charges from +2 to −2 were calculated, in a supercell of 48 atoms whose images lie 9.5 Å apart. There, at one mean-value k-point, away from Γ, VASP relaxed 16 defect structures with PBEsol, and then, with r²SCAN, the best at each charge that the defect held. A relaxation stops, often at its first step in the second functional, once it is predicted to gain under 4 meV more in the first or 8 meV in the second, and that gain is counted. One that runs out of steps may have up to 50 meV left. The size correction (after Kumagai and Oba) uses a static permittivity of 4.2 to 5.4 by axis.", "F₂ is taken as no richer than at 1000 K and 1 bar, and all else is at 0 K.", "The remaining notes are on the crystal's structure and ground state.", "The gap of a halide in r²SCAN is typically 25 to 35% too narrow, by our tests."], "caution": "Some of these results are doubtful; see the notes after them.", "values": {"host_band_gap_eV": 10.04, "stable_charges": [0], "transition_levels": [], "formation_energy_with_fermi_level_at_valence_band_top_eV": {"0": 0.22, "-1": 10.88}, "formation_energy_with_fermi_level_in_mid_gap_eV": 0.22, "growth_for_these_energies": {"favours_the_defect": "most", "chemical_potentials_from_elements_at_0_K_eV": {"K": -1.3, "Cs": -1.34}, "in_equilibrium_with": ["solid KBF₄ from the Materials Project"]}}, "structure": {"cell": {"a": 9.73, "b": 5.702, "c": 7.653}, "sites": [["Cs", "4c", 0.1967, 0.25, 0.1559], ["B", "4c", 0.0406, 0.25, 0.7047], ["F", "4c", 0.1237, 0.25, 0.556], ["F", "4c", 0.4013, 0.25, 0.8405], ["F", "8d", 0.0693, 0.0494, 0.806]], "relaxed_in": "r²SCAN", "starting_structure": "a measured one from the Crystallography Open Database"}, "ground_state": {"method": "r²SCAN", "program": "our DFT code", "energy_above_hull_meV_per_atom": 0, "magnetic_order": "none"}, "notes_on_the_results": {"notes": ["Aligned by the mean electrostatic potential, HSE06's valence-band top lies 1.15 eV below r²SCAN's, and its conduction-band bottom 0.16 eV above r²SCAN's, whose gap is 8.74 eV with the supercell's settings. Unless it is said below, a deep level stays put while those edges move, so its depth changes by that edge's shift.", "At a charge of 0, it has 12 F at 2.86 to 3.50 Å, where Cs had 12 F at 3.07 to 3.43 Å. At a charge of +1 the defect has the localised hole. It is shared by two F, which close from 3.30 to 1.93 Å and hold 48% and 45% of its orbital.", "The following capture's numbers are only for information, and aren't settled, since the energy of one of its two charges isn't. At a charge of +1 the defect can capture an electron from the conduction-band bottom, which frees 7.99 eV. The atoms then move, by 9.3 amu^½ Å in mass-weighted distance, and give 3.07 eV to phonons, so the emission peaks at 4.92 eV. Of that relaxation, 0.65 eV is the correction for the cell's size, mostly for the ions' polarisation beyond it. The motion and its forces are only those within the cell. By the forces that set off that motion, the phonons' mean energy is 82 meV, and so the Huang–Rhys factor is 38. That makes the band 1.18 eV wide at half its height in the cold, and 1.23 eV at 300 K. The two states' parabolas cross 2.0 eV up, which is the classical barrier to capture without light. Any error in HSE06's gap passes into these energies.", "A hole traps itself beside it by 2.05 eV, and in the perfect crystal by 1.95 eV, so the defect hardly binds it, and the energy and levels at a charge of +1 aren't counted.", "These numbers aren't settled, and are only for information. With the Fermi level at the valence-band top, the formation energy came out at −1.83 eV at a charge of +1 and 21.67 eV at −2. A localised carrier's energy is from an orbital of the distorted cell without it, and moves with its band edge from r²SCAN to HSE06. Counted from the valence-band top, the runs put the level (+1/0) at 2.05 eV.", "At a charge of −1, where it isn't stable, the last carriers may be the band's own, which only so small a cell holds near the defect. An electron that might trap itself beside it wasn't sought. Only the nearest neighbours are listed, so longer bonds may be left out. HSE06 often makes so wide a gap too narrow, by a few tenths of an eV or, in the widest, by over 2 eV, so levels may lie further from one edge or both than is given, and one just inside the true gap may be missed. The edges' error also passes into the formation energies of charged states, and of those with a shallow or localised carrier.", "The remaining notes are on the crystal's structure and ground state.", "Learned potentials relaxed some other structures of this formula and put them higher, and DFT didn't calculate them, so one may still be lower."], "on_the_method": {"known_error": "This sort of defect wasn't checked systematically, but donors' levels deeper than 0.1 eV were 0.4 eV from measured ones on average, and anion vacancies' 0.6 eV; formation energies were 0.5 eV off for Schottky and Frenkel pairs, nearly all in halides, and a like calculation of neutral oxygen vacancies was 0.8 eV off."}}, "run_times": {"this_property": ["Our DFT code, r²SCAN single point (24 atoms, 24 k-points): 24 s on 4 vCPUs (Intel Xeon).", "Our DFT code, HSE06 single point (24 atoms, 18 k-points): 45 s on 16 vCPUs (AMD EPYC).", "Our DFT code, r²SCAN single point with band energies (24 atoms, 54 k-points, bands at 4 k-points): 34 s on 4 vCPUs (Intel Xeon).", "Our DFT code, r²SCAN DFPT Γ-point phonons, permittivity and Born charges with their ground state (24 atoms, 24 k-points, further k-points of its own for the field's response): 32 s on 16 vCPUs (AMD EPYC).", "pydefect, finite-size charge corrections, 22 runs: 2 to 3 s each on 4 vCPUs (AMD EPYC), summing to 50 s.", "Its runs, timed or not, include those on the perfect crystal, and any on an element, but not those behind its hull of competing phases."]}}